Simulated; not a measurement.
{"formula": "K2CeAcO4", "space_group": "P2/m", "property": "band gap", "method": {"name": "HSE06, without phonons or spin–orbit coupling", "program": "dft", "known_error": "We have no test on such magnets, and in our tests on 44 magnetic insulators of 3d metals HSE06 missed the measured gap by 0.7 eV on average."}, "notes": ["Whether the gap is direct is judged in the zone of the magnetic cell, which is twice as large as the crystal's primitive cell and folds its bands.", "Spin–orbit coupling, which is left out, splits a partly filled f shell, and may change this gap markedly.", "The remaining notes are on the crystal's structure and ground state.", "r²SCAN+U can choose the wrong magnetic order, or give one to a crystal that really has none."], "caution": "The crystal's structure or ground state is in some doubt; see the notes after the results.", "values": {"band_gap_eV": 2.78, "gap_type": "direct", "least_direct_gap_eV": 2.78, "band_gap_with_spin_orbit_eV": null, "sizes_of_the_largest_moments_within_atomic_spheres_μB": {"Ce": 0.94}}, "structure": {"cell": {"a": 6.513, "b": 3.756, "c": 6.608, "beta": 109.24}, "sites": [["K", "1a", 0, 0, 0], ["K", "1e", 0.5, 0.5, 0], ["Ce", "1f", 0, 0.5, 0.5], ["Ac", "1g", 0.5, 0, 0.5], ["O", "2m", 0.2228, 0, 0.6937], ["O", "2n", 0.2572, 0.5, 0.3041]], "relaxed_in": "r²SCAN+U (U = 1 eV on Ce)", "starting_structure": "a calculated one from the Alexandria database"}, "ground_state": {"method": "r²SCAN+U", "program": "dft", "energy_above_hull_meV_per_atom": 10, "band_gap_eV": 1.39, "band_gap_with_spin_orbit_eV": 1.36, "magnetic_order": "antiferromagnetic", "kind_of_order_is_decided_in_this_method": false}, "notes_on_the_results": {"notes": ["HSE06 with spin–orbit coupling isn't set up here for magnets. The change that the coupling makes in r²SCAN+U would leave a gap of 2.74 eV, but what it does to this partly filled shell there needn't hold in HSE06.", "The remaining notes are on the crystal's structure and ground state.", "The magnetic order is undecided, since the lowest states are too close to rank with confidence.", "The gap depends on the order: in r²SCAN+U and on the same k-points, another state, with a net moment of 1.0 μB per formula unit, has a gap that is 0.08 eV narrower."]}, "run_times": {"this_property": ["HSE06 single point with band energies (16 atoms, 30 k-points, bands at 4 k-points, spin-polarised): 6.1 min on 32 vCPUs (Intel Xeon)."]}}